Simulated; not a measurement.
{"formula": "SrGe(BO3)2", "space_group": "R-3", "property": "band gap under pressure", "method": {"name": "r²SCAN, from cells of slightly less and more volume with the shape and atoms relaxed, at 0 K", "program": "dft", "known_error": "In our tests of r²SCAN on nine mostly stiff crystals without moments, the gap's dE/d ln V was on average 1.0 eV from the measured one and its dE/dP 7 meV per GPa, though a soft crystal's error per GPa can be many times that."}, "notes": ["The remaining notes are on the crystal's structure and ground state.", "The gap in r²SCAN is typically 20 to 30% too narrow, by our tests."], "caution": "Some of these results are doubtful; see the notes after them.", "values": {"gap_slope_with_pressure_meV_per_GPa": null, "gap_slope_with_log_volume_eV": null, "least_direct_gap_slope_with_log_volume_eV": null, "hydrostatic_bulk_modulus_GPa": 122}, "structure": {"cell": {"a": 4.78, "c": 16.407}, "sites": [["Sr", "3a", 0, 0, 0], ["Ge", "3b", 0, 0, 0.5], ["B", "6c", 0, 0, 0.2292], ["O", "18f", 0.02, 0.4158, 0.9008]], "relaxed_in": "r²SCAN", "starting_structure": "a calculated one, made by putting other elements into a structure from the Materials Project or the Crystallography Open Database and relaxing it with the learned potential PET-OMat"}, "ground_state": {"method": "r²SCAN", "program": "dft", "energy_above_hull_meV_per_atom": 14, "band_gap_eV": 5.32, "magnetic_order": "none"}, "notes_on_the_results": {"notes": ["With 2% less and more volume (steps of 0.02 in ln V), and the shape and atoms relaxed, the pressure changes by +2.54 and −2.33 GPa, which is a bulk modulus of 122 GPa. Each 1% of volume changes a by 0.16% and c by 0.68%.", "The r²SCAN gap changes by +87 meV when squeezed and by −159 meV when stretched. Those make no single slope. The squeezed side alone gives a dE/d ln V of −4.34 eV and the stretched side −7.95, and neither counts as a result.", "The least direct gap changes by +74 meV when squeezed and by −168 meV when stretched. Those make no single slope. The squeezed side alone gives a dE/d ln V of −3.69 eV and the stretched side −8.42, and neither counts as a result."]}, "run_times": {"this_property": ["r²SCAN relaxation in a fixed cell, 5 runs (10 atoms, 432 k-points): from 6 s (1 step) to 14 s (4 steps) on 16 vCPUs (AMD EPYC), summing to 48 s.", "r²SCAN single point with band energies, 3 runs (10 atoms, 98 k-points): from 10 s to 12 s (both of those: bands at 51 k-points) on 4 vCPUs (AMD EPYC), summing to 33 s.", "Together these used 15 vCPU-minutes."]}}